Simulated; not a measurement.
{"subject": "A step of wet etching: the Ge–Si bond of GeH₂(SiH₃)–SiH₃, attacked in water by NH₂O⁻, with 3 further water molecules", "context": "The cluster is a free molecule that stands for one site of SiGe, with no lattice to hold it. The etchant is met in alkalis with hydroxylamine. Clusters and etchants are crossed systematically, so this needn't be a workable etch, and one step's rate isn't a film's etch rate.", "cluster_smiles": "[SiH3][GeH2:1][SiH3:2]", "etchant_smiles": "[O-:3]N", "numbered_atoms": "1 is the centre, 2 leaves it, and 3 or an atom like it attacks. Protons on N, O, S and halogens are free to move, so the names are of the starting forms.", "total_charge": -1, "method": {"search": "A learned potential (OrbMol-v2), with a correction for the solvent that we fitted to DFT, searched at random for the complexes, intermediates and saddles, with protons passing directly or by way of the other molecules. It kept only paths on which the named etchant breaks the named bond, though a water may bind the centre too, and which leave the cluster's other bonds whole. So an attack by another of the molecules, on another bond or on a capping group may be faster. Most of that search ran on a quicker network that we taught to copy the potential, which then refined the lowest. All structures are closed shells, so no path by way of radicals, or of the solid's own electrons and holes, was searched.", "structures_and_vibrations": "B3LYP-D4 in PySCF, in a C-PCM continuum of water with SMD's radii (but at least 2 Å for metals), then converged the lowest candidates, followed each saddle downhill to both its ends by relaxations in short steps, and gave the vibrations, by differences of its forces. Its basis is def2-SVP on H to F, and def2-TZVP on heavier atoms without the main groups' f functions, with diffuse functions on N, chalcogens and halogens. Every structure, vibration and energy here is from DFT or beyond. ", "energies": "Final energies are single points by PySCF, in the def2-TZVPD basis with density fitting, in SMD's continuum of water at 25 °C, with SMD18's radii for Br and I and at least 2 Å for each metal. Elements past Kr have def2's scalar-relativistic core potentials, and there is no other relativity, no spin–orbit coupling and no counterpoise correction. The second continuum is C-PCM, with 1.2 times the van der Waals radii (1.32 Å for H, and at least 2.4 Å for metals) and no surface tensions. The values in a vacuum are on the same structures. There most ions with two or more negative charges don't bind their last electrons, which only the basis holds in. CCSD(T) is a composite estimate of its basis limit in a vacuum, with ωB97M-V's solvation energy added: Hartree–Fock in quadruple zeta, MP2's correlation extrapolated from triple and quadruple zeta (both by PySCF), and Psi4's DLPNO-CCSD(T) less its local MP2 in triple zeta, with its normal cut-offs, but for a tight one on pairs and looser ones on triples. The bases are jun-cc-pV(n+d)Z for H, B to F and Al to Cl, cc-pwCVnZ for the d block, and aug-cc-pwCVnZ less its highest diffuse shell for the heavier p block, with core potentials from Cu on. The d block's outer cores and the heavier p block's d shells are correlated, and other cores are frozen. On 14 small reactions of ours, the local approximation was 0.014 eV (0.6% of their mean size) from canonical CCSD(T) on average, and at most 0.04 eV (3%), and bound every complex a little too weakly.", "charges_and_bond_orders": "Charges, Wiberg's bond orders (both in intrinsic atomic orbitals) and frontier levels are ωB97M-V's in SMD. Atoms are numbered by their lines in that point's own structure, and angles are in degrees.", "free_energies": "A free energy adds to each method's energy the zero-point and thermal terms of a rigid rotor and harmonic oscillator, with Grimme's free-rotor entropy for soft modes, at 1 mol/L. Each state is the lowest arrangement that was found for it, with no symmetry number or entropy of conformers, so values are for one bond. Changes of conformer and of hydrogen bonds, the moves of protons away from an intermediate's centre or within the reactants' and products' complexes, and a metal's uptake of water are all taken to be fast.", "barriers_and_rates": "The barrier is the largest rise in free energy along the path, from the separate reactants, their complex, or any intermediate that is reached before that rise's top. B3LYP-D4, with estimated thermal terms, judges which minima off the path are so reached. But where such a minimum seemed deep enough to raise the barrier, and its way in lay within about 30 kJ/mol of that top, ωB97M-V at 25 °C settles it for all methods. Every method's barrier is along the path that is lowest by ωB97M-V, which needn't be its own lowest. Rates are Eyring's, with no tunnelling or recrossing. The continuum is that of pure water at 25 °C at every temperature, which is a rough stand-in for a hot or concentrated bath, and its own entropy is counted in the energy. Bringing molecules together costs a gas's entropy here, so a barrier from the separate reactants probably grows too fast with temperature, by roughly 15 kJ/mol in 100 K, and these rates give no reliable activation energy."}, "known_errors": "These calculations missed their check against measurements, in every method. On 31 measured rates of molecules in water, ωB97M-V's barriers are 13 kJ/mol (17%) off on average, which is over a hundredfold in rate. It orders 49 of 53 clearly different pairs of molecules' rates rightly, but its differences are about as far off as the measured ones are large. Against 19 etch rates of Si, Ge and their compounds, each taken as one site's barrier, it's 27 kJ/mol (30%) off, and orders only 16 of 21 clear pairs rightly, so it doesn't predict selectivities. Its 22 activation energies are 30 kJ/mol (51%) too low on average. No molecule tested an oxidation, fluoride's attack on Si, or any bond of Si or Ge but Si–O, and nothing tested HfO₂, ZrO₂, a low-k film or any III–V compound but AlN. For bonds of Ge, ωB97M-V rightly makes SiGe slower than Si in TMAH, but with a barrier 40 kJ/mol (46%) too high. That of Ge in H₂O₂ is 57 (83%) too high, which wrongly makes it slower than Si there, though it really etches far faster. In our own tests, three new searches in place of the one, with an earlier and less thorough way of following them up, moved 102 barriers by 4 kJ/mol (6%) on average, 13 of them by over 10, and by at most 26. Converging and vibrating the structures again in a triple-zeta basis on every atom moved 21 smaller cases' barriers by 1.2 kJ/mol (1.4%) on average, and by at most 4. The forces leave out the grid's response. Adding it, on a finer grid, moved 34 structures' free energies by 0.3 kJ/mol on average (0.4% of a typical barrier), and by at most 3.", "separate_reactants": {"about": "The zero of every level is the cluster alone at 1 mol/L, and the etchant together with its waters at 1 mol/L, each in the continuum. The etchant's waters are arranged as in a further search, for forms with fewer hydrogen bonds, whose softer vibrations lower the free energy. ", "cluster": {"centre": "Ge2", "centre's_charge": 0.05, "centre's_neighbours": [{"atoms": "Ge2–Si3", "group": "SiH₃, which leaves", "length_ang": 2.391, "bond_order": 1.0, "charge": 0.44}, {"atoms": "Ge2–Si1", "group": "SiH₃", "length_ang": 2.391, "bond_order": 1.0, "charge": 0.44, "angle_from_the_leaving_atom": 111}, {"atoms": "Ge2–H7", "group": "H", "length_ang": 1.545, "bond_order": 0.97, "charge": -0.07, "angle_from_the_leaving_atom": 109}, {"atoms": "Ge2–H8", "group": "H", "length_ang": 1.545, "bond_order": 0.97, "charge": -0.07, "angle_from_the_leaving_atom": 109}], "highest_filled_eV": -9.633, "lowest_empty_eV": 1.108}, "etchant_with_its_waters": {"molecules": "H₂NO⁻ + 3 H₂O", "highest_filled_eV": -8.154, "imaginary_modes_counted_as_real_per_cm": ["20i"]}}, "mechanism": "direct: no adduct of the new group was found to lie on the path", "lowest_path_found": [{"point": "the reactants' complex", "molecules": "GeSi₂H₈ + H₂NO⁻ + 3 H₂O", "free_energy_at_25_C_kJ_per_mol": {"ωB97M-V": 37.4, "PBE0-D3(BJ)": 37.1, "r²SCAN-D4": 36.0, "LC-ωPBE-D3(BJ)": 38.1, "ωB97M-V in C-PCM": 48.1}, "energy_without_thermal_terms_by_ωB97M-V_kJ_per_mol": -26.7, "centre": "Ge2", "centre's_charge": 0.05, "centre's_neighbours": [{"atoms": "Ge2–Si3", "group": "SiH₃, which leaves", "length_ang": 2.39, "bond_order": 1.0, "charge": 0.43}, {"atoms": "Ge2–Si1", "group": "SiH₃", "length_ang": 2.393, "bond_order": 1.0, "charge": 0.43, "angle_from_the_leaving_atom": 111}, {"atoms": "Ge2–H12", "group": "H", "length_ang": 1.547, "bond_order": 0.96, "charge": -0.07, "angle_from_the_leaving_atom": 109}, {"atoms": "Ge2–H13", "group": "H", "length_ang": 1.543, "bond_order": 0.96, "charge": -0.07, "angle_from_the_leaving_atom": 111}]}, {"point": "held point 1", "what": "No lower saddle was found for this part, in which Ge2–O4 forms and Ge2–Si3 breaks. In its place this is the structure relaxed with Ge2–Si3 held apart, from which DFT falls to the bonded side when it's let go.", "force_left_on_that_bond_eV_per_ang": 0.09, "free_energy_at_25_C_kJ_per_mol": {"ωB97M-V": 114.2, "PBE0-D3(BJ)": 122.7, "r²SCAN-D4": 125.5, "LC-ωPBE-D3(BJ)": 131.2, "ωB97M-V in C-PCM": 117.0}, "energy_without_thermal_terms_by_ωB97M-V_kJ_per_mol": 54.8, "centre": "Ge2", "centre's_charge": 0.63, "centre's_neighbours": [{"atoms": "Ge2–Si3", "group": "SiH₃, which leaves", "length_ang": 4.307, "bond_order": 0, "charge": -0.31}, {"atoms": "Ge2–Si1", "group": "SiH₃", "length_ang": 2.397, "bond_order": 0.97, "charge": 0.4, "angle_from_the_leaving_atom": 62}, {"atoms": "Ge2–O4", "group": "O(N)", "length_ang": 1.866, "bond_order": 0.66, "charge": -0.59, "hydrogen_bonds_accepted": 1, "angle_from_the_leaving_atom": 163}, {"atoms": "Ge2–H12", "group": "H", "length_ang": 1.536, "bond_order": 0.94, "charge": -0.09, "angle_from_the_leaving_atom": 73}, {"atoms": "Ge2–H13", "group": "H", "length_ang": 1.539, "bond_order": 0.95, "charge": -0.08, "angle_from_the_leaving_atom": 97}]}, {"point": "intermediate 1", "what": "an intermediate with the bond broken and a new group on the centre", "molecules": "GeSiH₇NO + SiH₃⁻ + 3 H₂O", "free_energy_at_25_C_kJ_per_mol": {"ωB97M-V": 108.9, "PBE0-D3(BJ)": 116.9, "r²SCAN-D4": 120.4, "LC-ωPBE-D3(BJ)": 125.8, "ωB97M-V in C-PCM": 105.6}, "energy_without_thermal_terms_by_ωB97M-V_kJ_per_mol": 50.2, "centre": "Ge2", "centre's_charge": 0.62, "centre's_neighbours": [{"atoms": "Ge2–Si3", "group": "SiH₃, which leaves", "length_ang": 3.807, "bond_order": 0, "charge": -0.29}, {"atoms": "Ge2–Si1", "group": "SiH₃", "length_ang": 2.394, "bond_order": 0.97, "charge": 0.4, "angle_from_the_leaving_atom": 73}, {"atoms": "Ge2–O4", "group": "O(N)", "length_ang": 1.866, "bond_order": 0.66, "charge": -0.63, "hydrogen_bonds_accepted": 0, "angle_from_the_leaving_atom": 164}, {"atoms": "Ge2–H12", "group": "H", "length_ang": 1.537, "bond_order": 0.94, "charge": -0.1, "angle_from_the_leaving_atom": 64}, {"atoms": "Ge2–H13", "group": "H", "length_ang": 1.539, "bond_order": 0.95, "charge": -0.08, "angle_from_the_leaving_atom": 94}]}, {"point": "saddle 1", "what": "Between the two ends of its descents, Ge2–O7 forms and H22 moves from O7 to Si3.", "unstable_mode_per_cm": "1265i", "that_mode_mostly_changes": ["O7–H22", "Si3–H22"], "free_energy_at_25_C_kJ_per_mol": {"ωB97M-V": 134.2, "PBE0-D3(BJ)": 140.5, "r²SCAN-D4": 129.7, "LC-ωPBE-D3(BJ)": 149.3, "ωB97M-V in C-PCM": 127.7}, "energy_without_thermal_terms_by_ωB97M-V_kJ_per_mol": 81.7, "centre": "Ge2", "centre's_charge": 0.62, "centre's_neighbours": [{"atoms": "Ge2–Si3", "group": "SiH₃, which leaves", "length_ang": 4.305, "bond_order": 0, "charge": 0.02}, {"atoms": "Ge2–Si1", "group": "SiH₃", "length_ang": 2.385, "bond_order": 0.97, "charge": 0.4, "angle_from_the_leaving_atom": 124}, {"atoms": "Ge2–O4", "group": "O(N)", "length_ang": 1.926, "bond_order": 0.55, "charge": -0.67, "hydrogen_bonds_accepted": 0, "angle_from_the_leaving_atom": 135}, {"atoms": "Ge2–O7", "group": "OH₂", "length_ang": 2.4, "bond_order": 0.22, "charge": -0.83, "hydrogen_bonds_accepted": 1, "angle_from_the_leaving_atom": 44}, {"atoms": "Ge2–H12", "group": "H", "length_ang": 1.533, "bond_order": 0.93, "charge": -0.11, "angle_from_the_leaving_atom": 65}, {"atoms": "Ge2–H13", "group": "H", "length_ang": 1.539, "bond_order": 0.94, "charge": -0.1, "angle_from_the_leaving_atom": 61}], "other_changing_bonds": [{"atoms": "Si3–H22", "length_ang": 1.82, "bond_order": 0.58}, {"atoms": "O7–H22", "length_ang": 1.264, "bond_order": 0.37}], "other_imaginary_modes_counted_as_real_per_cm": ["39i"]}, {"point": "the products' complex", "molecules": "GeSiH₈NO₂⁻ + SiH₄ + 2 H₂O", "free_energy_at_25_C_kJ_per_mol": {"ωB97M-V": 30.4, "PBE0-D3(BJ)": 52.1, "r²SCAN-D4": 38.6, "LC-ωPBE-D3(BJ)": 45.5, "ωB97M-V in C-PCM": 34.6}, "energy_without_thermal_terms_by_ωB97M-V_kJ_per_mol": -31.9, "centre": "Ge2", "centre's_charge": 0.66, "centre's_neighbours": [{"atoms": "Ge2–Si3", "group": "SiH₄, which leaves", "length_ang": 4.156, "bond_order": 0, "charge": 0.58}, {"atoms": "Ge2–Si1", "group": "SiH₃", "length_ang": 2.395, "bond_order": 0.95, "charge": 0.37}, {"atoms": "Ge2–O4", "group": "O(N)", "length_ang": 2.085, "bond_order": 0.39, "charge": -0.61, "hydrogen_bonds_accepted": 1}, {"atoms": "Ge2–O8", "group": "OH", "length_ang": 1.99, "bond_order": 0.49, "charge": -1.0, "hydrogen_bonds_accepted": 0}, {"atoms": "Ge2–H12", "group": "H", "length_ang": 1.552, "bond_order": 0.91, "charge": -0.14}, {"atoms": "Ge2–H13", "group": "H", "length_ang": 1.546, "bond_order": 0.92, "charge": -0.13}]}], "barrier": {"at_25_C_kJ_per_mol": {"ωB97M-V": 134.2, "PBE0-D3(BJ)": 140.5, "r²SCAN-D4": 129.7, "LC-ωPBE-D3(BJ)": 149.3, "ωB97M-V in C-PCM": 127.7}, "range_over_the_methods_kJ_per_mol": 21.6, "that_range_as_percent_of_ωB97M-V's_barrier": 16, "by_ωB97M-V_it_runs": "from the separate reactants to saddle 1", "its_parts_by_ωB97M-V_kJ_per_mol": {"energy_in_a_vacuum": 28.7, "the_continuum": 53.0, "zero_point_energy": -2.6, "thermal_enthalpy": -1.3, "minus_T_times_entropy": 56.4}, "the_same_rise_by_the_structures'_B3LYP-D4_kJ_per_mol": 143.9}, "rates": [{"celsius": 25, "barrier_by_ωB97M-V_kJ_per_mol": 134.2, "log10_of_the_rate_per_second_with_1_mol_per_L_of_etchant": {"ωB97M-V": -10.7, "PBE0-D3(BJ)": -11.8, "r²SCAN-D4": -9.9, "LC-ωPBE-D3(BJ)": -13.4, "ωB97M-V in C-PCM": -9.6}, "log10_of_the_dilute_rate_constant_from_the_separate_reactants_by_ωB97M-V_L_per_mol_s": -10.7}, {"celsius": 80, "barrier_by_ωB97M-V_kJ_per_mol": 144.3, "log10_of_the_rate_per_second_with_1_mol_per_L_of_etchant": {"ωB97M-V": -8.5, "PBE0-D3(BJ)": -9.4, "r²SCAN-D4": -7.8, "LC-ωPBE-D3(BJ)": -10.7, "ωB97M-V in C-PCM": -7.5}}], "net_reaction": {"about": "That bond's reaction with the neutral reagent, between separate molecules in the continuum with no explicit water, each at 1 mol/L but for water, which is pure. Against eight measured equilibria, ωB97M-V's net reactions are 28 kJ/mol (109%) too favourable for the four in which HF replaces a borate's OH, and 6 (47%) off on average for the rest.", "smiles": "NO + [SiH3][GeH2][SiH3] >> N[O][GeH2][SiH3] + [SiH4]", "free_energy_at_25_C_kJ_per_mol": {"ωB97M-V": 3.6, "PBE0-D3(BJ)": 20.2, "r²SCAN-D4": 7.8, "LC-ωPBE-D3(BJ)": 14.2, "CCSD(T)": 9.0, "ωB97M-V in C-PCM": 5.0}, "energy_without_thermal_terms_by_ωB97M-V_kJ_per_mol": 10.3}, "other_saddles_or_held_points": {"about": "These are the structures' own B3LYP-D4 energies, with no thermal terms, above the reactants' complex. None is on the paths above.", "list": [{"between": ["intermediate 1", "a side reaction's product"], "is_a_saddle": false, "energy_kJ_per_mol": 92.1, "changing_bonds_ang": ["Ge–Si 3.91"]}]}, "starts_in_the_search": 8976, "series": ["Ge–SiH₃, with H or SiH₃ on the centre, in which what changes is the number of SiH₃ groups on the centre", "Ge(SiH₃)–SiH₃, with H or OH on the centre, in which what changes is the number of OH groups on the centre", "Ge(SiH₃)–SiH₃, with H or F on the centre, in which what changes is the number of F groups on the centre", "MH₂ with two M′H₃ groups, one of which leaves, in which what changes is the elements M and M′", "GeH₂(SiH₃)–SiH₃ with each etchant"], "structures_ang": {"the separate cluster": ["Si -1.481 -1.152 -0.720", "Ge -0.502 0.791 0.270", "Si 1.864 0.550 0.514", "H -1.223 -2.344 0.131", "H -2.951 -0.991 -0.875", "H -0.888 -1.396 -2.061", "H -0.806 2.025 -0.609", "H -1.141 1.042 1.655", "H 2.465 1.764 1.126", "H 2.170 -0.618 1.382", "H 2.494 0.328 -0.813"], "the reactants' complex": ["Si -0.748 -1.903 1.496", "Ge -1.295 -1.712 -0.826", "Si 0.645 -1.962 -2.199", "O 0.383 1.545 -0.185", "N -0.714 1.942 0.640", "O 0.378 1.667 3.130", "O -0.320 1.659 -2.652", "O 2.442 0.960 1.226", "H 0.585 -1.315 1.774", "H -0.711 -3.341 1.876", "H -1.760 -1.221 2.343", "H -2.314 -2.817 -1.191", "H -1.985 -0.360 -1.105", "H 0.330 -1.714 -3.630", "H 1.165 -3.350 -2.071", "H 1.714 -1.024 -1.774", "H -0.992 2.889 0.356", "H -1.516 1.349 0.395", "H -0.139 1.801 2.274", "H 1.245 1.385 2.779", "H -0.038 1.599 -1.666", "H -1.055 1.034 -2.733", "H 1.622 1.212 0.652", "H 3.076 1.679 1.092"], "held point 1": ["Si -1.121 -0.395 1.044", "Ge 1.183 0.088 0.595", "Si -0.405 -3.633 -0.880", "O 1.413 1.903 0.968", "N 0.625 2.714 0.080", "O -0.381 -0.934 -2.916", "O 0.633 2.431 3.557", "O -0.747 1.778 -2.276", "H -1.259 -1.740 1.651", "H -1.565 0.617 2.044", "H -1.972 -0.280 -0.161", "H 1.675 -0.082 -0.850", "H 2.167 -0.529 1.605", "H -1.758 -4.058 -0.310", "H 0.425 -3.976 0.357", "H -0.120 -4.927 -1.647", "H -0.036 3.217 0.682", "H 1.275 3.425 -0.272", "H -0.360 -1.683 -2.247", "H 0.457 -1.025 -3.395", "H 0.950 2.245 2.642", "H -0.236 2.005 3.595", "H -0.257 2.021 -1.454", "H -0.584 0.818 -2.410"], "intermediate 1": ["Si -1.011 -0.363 1.504", "Ge 1.363 -0.142 1.285", "Si 0.366 -3.385 -0.441", "O 1.778 1.638 1.662", "N 1.212 2.518 0.680", "O -2.976 2.186 -0.930", "O 0.086 -0.824 -2.599", "O -0.361 1.713 -1.535", "H -1.312 -1.255 2.652", "H -1.595 0.976 1.783", "H -1.630 -0.914 0.277", "H 1.948 -0.380 -0.116", "H 2.184 -0.839 2.384", "H -0.839 -4.127 0.141", "H 0.761 -2.698 0.878", "H 1.359 -4.542 -0.310", "H 0.632 3.181 1.205", "H 2.000 3.066 0.319", "H -2.025 1.979 -1.118", "H -3.098 1.953 0.002", "H 0.903 -0.820 -3.122", "H 0.174 -1.635 -2.013", "H 0.230 1.920 -0.765", "H -0.147 0.795 -1.823"], "saddle 1": ["Si 2.141 1.119 -0.012", "Ge -0.212 0.946 -0.362", "Si -3.044 -0.100 2.707", "O -0.335 1.561 -2.183", "N 0.316 0.615 -3.040", "O 0.761 -2.446 0.740", "O -0.090 -0.030 1.828", "O 1.258 -1.858 -2.041", "H 2.388 2.033 1.137", "H 2.784 -0.183 0.285", "H 2.806 1.704 -1.208", "H -0.915 -0.400 -0.570", "H -1.086 2.059 0.242", "H -4.018 -0.439 1.600", "H -3.480 -1.068 3.786", "H -3.635 1.193 3.224", "H 1.068 1.125 -3.515", "H -0.362 0.384 -3.773", "H 0.497 -1.600 1.177", "H 0.910 -2.206 -0.199", "H 0.380 0.479 2.508", "H -1.287 -0.067 2.233", "H 0.939 -0.975 -2.384", "H 2.216 -1.845 -2.180"], "the products' complex": ["Si -0.900 -2.444 0.182", "Ge 0.064 -1.176 -1.606", "Si 1.899 0.236 1.845", "O -0.130 0.545 -0.445", "N 0.359 1.716 -1.077", "O -0.536 3.602 0.716", "O -2.175 1.239 1.051", "O 0.339 -2.805 -2.716", "H -1.337 -1.653 1.362", "H 0.080 -3.461 0.654", "H -2.087 -3.189 -0.327", "H -0.811 -0.467 -2.674", "H 1.580 -0.883 -1.682", "H 1.614 -1.145 1.396", "H 2.485 1.043 0.752", "H 2.915 0.150 2.932", "H 1.370 1.591 -1.219", "H -0.047 1.760 -2.022", "H -1.212 3.005 1.089", "H -0.127 3.016 0.013", "H -2.117 0.706 1.857", "H 0.690 0.875 2.408", "H -1.402 0.927 0.482", "H -0.514 -3.188 -2.970"]}, "run_times": ["search by a learned potential (OrbMol-v2) plus a model of solvation (24 atoms): 806 s on 32 vCPUs (AMD EPYC).", "convergence of saddles, with the descents to their ends, by B3LYP-D4 in C-PCM water, in PySCF, 5 runs (24 atoms): 737 to 1,580 s each on 8 vCPUs (AMD EPYC, Intel Xeon).", "relaxation of the lowest candidates by B3LYP-D4 in C-PCM water, in PySCF, 3 runs (24 atoms): 462 to 1,244 s each on 8 vCPUs (AMD EPYC).", "vibrations by B3LYP-D4 in C-PCM water, in PySCF, 6 runs (24 atoms): 448 to 665 s each on 16 vCPUs (AMD EPYC, Intel Xeon).", "def2-TZVPD single points in PySCF, in four functionals in SMD water, and in ωB97M-V also in C-PCM and a vacuum, 13 runs (5 to 24 atoms): 28 to 820 s each on 4 vCPUs (AMD EPYC, Intel Xeon).", "search by a learned potential (OrbMol-v2) plus a model of solvation, 3 runs (11 to 13 atoms): 19 to 217 s each on 16 vCPUs (AMD EPYC).", "relaxation of the lowest candidates by B3LYP-D4 in C-PCM water, in PySCF, 5 runs (5 to 13 atoms): 15 to 147 s each on 4 vCPUs (AMD EPYC).", "vibrations by B3LYP-D4 in C-PCM water, in PySCF, 5 runs (5 to 13 atoms): 13 to 181 s each on 4 vCPUs (AMD EPYC, Intel Xeon).", "search by a learned potential (OrbMol-v2) plus a model of solvation, 2 runs (5 atoms): 16 to 72 s each on 4 vCPUs (AMD EPYC)."]}